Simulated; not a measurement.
{"formula": "K2NiF6", "space_group": "Fm-3m", "property": "refractive index and optical absorption", "method": {"name": "r²SCAN+U by independent particles, moved to HSE06's gap, without excitons, local fields, phonons or spin–orbit coupling", "program": "dft"}, "notes": ["The onsets share the error of HSE06's gap. In our tests on eight compounds of Cr, Fe, Co or Ni without moments, HSE06's gap was always wider than the measured one, by 0.5 to 2.3 eV, about as much as it lay above plain r²SCAN's.", "The remaining notes are on the crystal's structure and ground state.", "In a compound of low-spin Fe, Co or Ni without moments, the gap in r²SCAN+U can be too wide as well as too narrow."], "caution": "Some of these results are doubtful; see the notes after them.", "values": {"refractive_index_at_long_wavelengths": 1.6, "electronic_permittivity": 2.56, "refractive_index_at_589_nm": 1.63, "abbe_number": 24, "onset_of_direct_absorption_at_1_per_μm_eV": 4.85, "onset_above_band_gap_eV": 0.26, "onset_of_direct_absorption_at_10_per_μm_eV": 4.94, "direct_absorption_at_589_nm_per_μm": 0, "efficiency_of_an_ideal_solar_cell_0.5_μm_thick_by_direct_absorption_percent": 0.0}, "structure": {"cell": {"a": 8.041}, "sites": [["K", "8c", 0.25, 0.25, 0.25], ["Ni", "4a", 0, 0, 0], ["F", "24e", 0.221, 0, 0]], "relaxed_in": "r²SCAN+U (U = 2.4 eV on Ni)", "starting_structure": "a calculated one from the Materials Project"}, "ground_state": {"method": "r²SCAN+U", "program": "dft", "energy_above_hull_meV_per_atom": 0, "magnetic_order": "none"}, "notes_on_the_results": {"notes": ["The shift to HSE06's gap, of 1.66 eV, is probably set by d or f levels. It would then be false for the other transitions, and this spectrum far from the real one.", "Every transition is moved up by 1.66 eV, which makes the least direct gap 4.61 eV, as in HSE06. That is also its band gap, to within 0.02 eV.", "The transition across r²SCAN+U's least direct gap, at X, is forbidden or nearly so: its Kane energy 2|p|²/m is under 0.01 eV. The first transition at that point whose mean Kane energy is 1 eV or more lies 2.23 eV higher.", "Up to 12 eV, the mean ε₂, smoothed, has peaks of 5.8 at 5.5 eV and 8.9 at 7.1 eV.", "If this gap lies between the filled and the empty d levels of Ni, HSE06 may overstate it, since in pyrite it sets such levels over 1 eV farther apart than GW does (Zhang and Jiang, 2021, Front. Chem. 9, 747972). The onsets would then be too high, and the index too low."], "on_the_method": {"known_error": "In our test on pyrite, in which so large a shift was set by d levels, this method put the edge of absorption over 1 eV too high."}}, "run_times": {"this_property": ["HSE06 single point (9 atoms, 4×4×4 k-mesh): 8 s on 16 vCPUs (AMD EPYC).", "r²SCAN+U single point with independent-particle optics, 2 runs (9 atoms, 7×7×7 k-mesh): 6 s (1 k-point for the optics, 20 empty bands) and 42 s (34 empty bands) on 4 vCPUs (AMD EPYC).", "Together these used 5.3 vCPU-minutes."]}}